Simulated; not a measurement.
{"series": "Capture at the (+3/+2) level of v_O in Hf₀.₅Zr₀.₅O₂ in hafnia's polar orthorhombic form, with Hf and Zr in alternate (001) planes, alone and with a neighbouring defect", "what_changes": "the neighbour", "about": "These values are gathered from the members' own records, and the series may have further members that aren't given here. A pair of members is compared in the methods that have both. The methods disagree on it if two put it in opposite orders, each by more than any stated margin, and it's otherwise too close to tell if one is within that margin. Signs are counted likewise. A percentage is null where the mean size is within the margin. Agreement between methods doesn't show that they're right.", "quantities": [{"quantity": "the level above the valence band, in eV", "methods_and_checks": ["DFT, in supercells of 120 to 224 sites, with the screened hybrid HSE06, r²SCAN with 1/ε∞ of exact exchange (DD-r²SCAN), the middle-range hybrid HISS and plain r²SCAN. Each has its own band edges and its own curves, along the line between the two charges' minima. A small v is a vacancy. HSE06's levels passed their lab check, missing 55 measured ones, mostly in Si, Ge and GaN, by 0.13 eV on average (10% of the gap), while HISS's and r²SCAN's failed it. HSE06's differences within a host missed by 0.14 eV, nearly their own mean size, its only three in oxides were about 0.4 eV too shallow, and no gate oxide or silicon nitride was checked."], "members": [{"member": "v_O–v_O", "note": "It lies on site 2 of O's 4 kinds (2 Hf and 1 Zr at a mean 2.11 Å in the crystal) and site 4 of O's 4 kinds (2 Hf and 2 Zr at a mean 2.19 Å in the crystal). +3 is never the stable charge. Its own record has further notes.", "HSE06": 3.55, "DD-r²SCAN": 3.98, "HISS": 4.19, "r²SCAN": 2.8}, {"member": "v_O–H_i", "note": "It lies on site 2 of O's 4 kinds (2 Hf and 1 Zr at a mean 2.11 Å in the crystal). +2 is never the stable charge. Its own record has further notes.", "HSE06": 3.73, "DD-r²SCAN": 4.07, "HISS": 4.35, "r²SCAN": 2.92}, {"member": "C_O–v_O", "note": "It lies on site 1 of O's 4 kinds (1 Hf and 2 Zr at a mean 2.11 Å in the crystal) and site 2 of O's 4 kinds (2 Hf and 1 Zr at a mean 2.11 Å in the crystal). Its own record has further notes. In C_O–v_O(+3), C has left its site. In C_O–v_O(+2), C has left its site.", "HSE06": 2.54, "DD-r²SCAN": 2.97, "HISS": 3.18, "r²SCAN": 1.81}, {"member": "F_O–v_O", "note": "It lies on site 1 of O's 4 kinds (1 Hf and 2 Zr at a mean 2.11 Å in the crystal) and site 2 of O's 4 kinds (2 Hf and 1 Zr at a mean 2.11 Å in the crystal). Its own record has further notes.", "HSE06": 3.69, "DD-r²SCAN": 4.03, "HISS": 4.31, "r²SCAN": 2.88}, {"member": "Ta_Hf–v_O", "note": "It lies on site 3 of O's 4 kinds (2 Hf and 2 Zr at a mean 2.19 Å in the crystal). +2 is never the stable charge.", "HSE06": 3.66, "DD-r²SCAN": 4.0, "HISS": 4.31, "r²SCAN": 2.82}], "agreement": {"margin": 0.03, "all methods": {"on_each_member's_sign": {"agree": 5, "disagree": 0}, "on_each_pair's_order": {"agree": 8, "disagree": 0, "too_close_to_tell": 2}}, "DD-r²SCAN against HSE06": {"on_each_member's_sign": {"agree": 5, "disagree": 0}, "on_each_pair's_order": {"agree": 8, "disagree": 0, "too_close_to_tell": 2}, "mean_difference": 0.376, "mean_absolute_difference_as_percent_of_the_mean_size": 10.9, "mean_absolute_difference_in_changes_between_members_as_percent_of_their_mean_size": 10.7}, "HISS against HSE06": {"on_each_member's_sign": {"agree": 5, "disagree": 0}, "on_each_pair's_order": {"agree": 9, "disagree": 0, "too_close_to_tell": 1}, "mean_difference": 0.634, "mean_absolute_difference_as_percent_of_the_mean_size": 18.5, "mean_absolute_difference_in_changes_between_members_as_percent_of_their_mean_size": 3.2}, "r²SCAN against HSE06": {"on_each_member's_sign": {"agree": 5, "disagree": 0}, "on_each_pair's_order": {"agree": 8, "disagree": 0, "too_close_to_tell": 2}, "mean_difference": -0.788, "mean_absolute_difference_as_percent_of_the_mean_size": 22.9, "mean_absolute_difference_in_changes_between_members_as_percent_of_their_mean_size": 11.1}}}, {"quantity": "the mean of the two charges' relaxation energies, in eV", "methods_and_checks": ["DFT, in supercells of 120 to 224 sites, with the screened hybrid HSE06, r²SCAN with 1/ε∞ of exact exchange (DD-r²SCAN), the middle-range hybrid HISS and plain r²SCAN. Each has its own band edges and its own curves, along the line between the two charges' minima. A small v is a vacancy. These missed their lab check: 20 in HSE06, mostly in GaN, were too large by 0.17 eV on average (53% of their mean), as an offset and not a factor, though changes within a host were good to 28%."], "members": [{"member": "v_O–v_O", "note": "It lies on site 2 of O's 4 kinds (2 Hf and 1 Zr at a mean 2.11 Å in the crystal) and site 4 of O's 4 kinds (2 Hf and 2 Zr at a mean 2.19 Å in the crystal). +3 is never the stable charge. Its own record has further notes.", "HSE06": 0.99, "DD-r²SCAN": 1.0, "HISS": 1.06, "r²SCAN": 0.91}, {"member": "v_O–H_i", "note": "It lies on site 2 of O's 4 kinds (2 Hf and 1 Zr at a mean 2.11 Å in the crystal). +2 is never the stable charge. Its own record has further notes.", "HSE06": 1.18, "DD-r²SCAN": 1.22, "HISS": 1.28, "r²SCAN": 1.1}, {"member": "C_O–v_O", "note": "It lies on site 1 of O's 4 kinds (1 Hf and 2 Zr at a mean 2.11 Å in the crystal) and site 2 of O's 4 kinds (2 Hf and 1 Zr at a mean 2.11 Å in the crystal). Its own record has further notes. In C_O–v_O(+3), C has left its site. In C_O–v_O(+2), C has left its site.", "HSE06": 1.1, "DD-r²SCAN": 1.13, "HISS": 1.17, "r²SCAN": 1.06}, {"member": "F_O–v_O", "note": "It lies on site 1 of O's 4 kinds (1 Hf and 2 Zr at a mean 2.11 Å in the crystal) and site 2 of O's 4 kinds (2 Hf and 1 Zr at a mean 2.11 Å in the crystal). Its own record has further notes.", "HSE06": 1.19, "DD-r²SCAN": 1.24, "HISS": 1.3, "r²SCAN": 1.11}, {"member": "Ta_Hf–v_O", "note": "It lies on site 3 of O's 4 kinds (2 Hf and 2 Zr at a mean 2.19 Å in the crystal). +2 is never the stable charge.", "HSE06": 1.3, "DD-r²SCAN": 1.34, "HISS": 1.41, "r²SCAN": 1.19}], "agreement": {"margin": 0.03, "all methods": {"on_each_member's_sign": {"agree": 5, "disagree": 0}, "on_each_pair's_order": {"agree": 9, "disagree": 0, "too_close_to_tell": 1}}, "DD-r²SCAN against HSE06": {"on_each_member's_sign": {"agree": 5, "disagree": 0}, "on_each_pair's_order": {"agree": 9, "disagree": 0, "too_close_to_tell": 1}, "mean_difference": 0.034, "mean_absolute_difference_as_percent_of_the_mean_size": 3.0, "mean_absolute_difference_in_changes_between_members_as_percent_of_their_mean_size": 12.7}, "HISS against HSE06": {"on_each_member's_sign": {"agree": 5, "disagree": 0}, "on_each_pair's_order": {"agree": 9, "disagree": 0, "too_close_to_tell": 1}, "mean_difference": 0.092, "mean_absolute_difference_as_percent_of_the_mean_size": 8.0, "mean_absolute_difference_in_changes_between_members_as_percent_of_their_mean_size": 16.9}, "r²SCAN against HSE06": {"on_each_member's_sign": {"agree": 5, "disagree": 0}, "on_each_pair's_order": {"agree": 9, "disagree": 0, "too_close_to_tell": 1}, "mean_difference": -0.078, "mean_absolute_difference_as_percent_of_the_mean_size": 6.8, "mean_absolute_difference_in_changes_between_members_as_percent_of_their_mean_size": 19.7}}}, {"quantity": "the classical barrier to capturing an electron, in eV, where the level is in the gap and the curves give one under 2.5", "methods_and_checks": ["DFT, in supercells of 120 to 224 sites, with the screened hybrid HSE06, r²SCAN with 1/ε∞ of exact exchange (DD-r²SCAN), the middle-range hybrid HISS and plain r²SCAN. Each has its own band edges and its own curves, along the line between the two charges' minima. A small v is a vacancy. These missed their lab check: half of 16 in HSE06 were 0.12 to 2.3 eV where the measured activation energy is under 0.09, so a high one doesn't show that the real capture is slow."], "members": [{"member": "v_O–v_O", "note": "It lies on site 2 of O's 4 kinds (2 Hf and 1 Zr at a mean 2.11 Å in the crystal) and site 4 of O's 4 kinds (2 Hf and 2 Zr at a mean 2.19 Å in the crystal). +3 is never the stable charge. Its own record has further notes. HSE06's, DD-r²SCAN's and HISS's rest on an extended curve."}, {"member": "v_O–H_i", "note": "It lies on site 2 of O's 4 kinds (2 Hf and 1 Zr at a mean 2.11 Å in the crystal). +2 is never the stable charge. Its own record has further notes. HSE06's, DD-r²SCAN's, HISS's and r²SCAN's rest on an extended curve.", "r²SCAN": 0.07}, {"member": "C_O–v_O", "note": "It lies on site 1 of O's 4 kinds (1 Hf and 2 Zr at a mean 2.11 Å in the crystal) and site 2 of O's 4 kinds (2 Hf and 1 Zr at a mean 2.11 Å in the crystal). Its own record has further notes. In C_O–v_O(+3), C has left its site. In C_O–v_O(+2), C has left its site."}, {"member": "F_O–v_O", "note": "It lies on site 1 of O's 4 kinds (1 Hf and 2 Zr at a mean 2.11 Å in the crystal) and site 2 of O's 4 kinds (2 Hf and 1 Zr at a mean 2.11 Å in the crystal). Its own record has further notes. HSE06's, DD-r²SCAN's, HISS's and r²SCAN's rest on an extended curve.", "r²SCAN": 0.07}, {"member": "Ta_Hf–v_O", "note": "It lies on site 3 of O's 4 kinds (2 Hf and 2 Zr at a mean 2.19 Å in the crystal). +2 is never the stable charge. HSE06's, DD-r²SCAN's, HISS's and r²SCAN's rest on an extended curve.", "r²SCAN": 0.07}]}, {"quantity": "the classical barrier to capturing a hole, in eV, where the level is in the gap and the curves give one under 2.5", "methods_and_checks": ["DFT, in supercells of 120 to 224 sites, with the screened hybrid HSE06, r²SCAN with 1/ε∞ of exact exchange (DD-r²SCAN), the middle-range hybrid HISS and plain r²SCAN. Each has its own band edges and its own curves, along the line between the two charges' minima. A small v is a vacancy. These missed their lab check: half of 16 in HSE06 were 0.12 to 2.3 eV where the measured activation energy is under 0.09, so a high one doesn't show that the real capture is slow."], "members": [{"member": "v_O–v_O", "note": "It lies on site 2 of O's 4 kinds (2 Hf and 1 Zr at a mean 2.11 Å in the crystal) and site 4 of O's 4 kinds (2 Hf and 2 Zr at a mean 2.19 Å in the crystal). +3 is never the stable charge. Its own record has further notes."}, {"member": "v_O–H_i", "note": "It lies on site 2 of O's 4 kinds (2 Hf and 1 Zr at a mean 2.11 Å in the crystal). +2 is never the stable charge. Its own record has further notes."}, {"member": "C_O–v_O", "note": "It lies on site 1 of O's 4 kinds (1 Hf and 2 Zr at a mean 2.11 Å in the crystal) and site 2 of O's 4 kinds (2 Hf and 1 Zr at a mean 2.11 Å in the crystal). Its own record has further notes. In C_O–v_O(+3), C has left its site. In C_O–v_O(+2), C has left its site."}, {"member": "F_O–v_O", "note": "It lies on site 1 of O's 4 kinds (1 Hf and 2 Zr at a mean 2.11 Å in the crystal) and site 2 of O's 4 kinds (2 Hf and 1 Zr at a mean 2.11 Å in the crystal). Its own record has further notes."}, {"member": "Ta_Hf–v_O", "note": "It lies on site 3 of O's 4 kinds (2 Hf and 2 Zr at a mean 2.19 Å in the crystal). +2 is never the stable charge."}]}]}